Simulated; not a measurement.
{"formula": "Ag3Sc3ZrTe8", "space_group": "R-3m", "property": "orbital make-up of the electronic states", "method": {"name": "r²SCAN+rVV10, with Löwdin's projections of the states", "program": "our DFT code", "known_error": "In our tests on 61 crystals, our DFT code and VASP agreed within 0.05 eV on a centre and 1 point on a share nine times in ten, but another choice of orbitals often changes a share by 10 to 60% of itself, and typically moves a centre by 0.1 eV, or by 0.3 for an early metal's d and 0.7 for a metal's p."}, "notes": ["Our DFT code projects the states on free atoms' orbitals, made orthogonal by Löwdin's method, and our own script averages over energy, so counts and shares are approximate.", "A shell's centre is the mean energy of the middle 80% of its filled states, over all its element's atoms, and its marks are the means around their 10% and 90% points. Its count includes its share of the bonds, so a formally empty shell has one too.", "Energies are from the valence-band top, and states are counted down to −12 eV, or −17 for Sc 3d, Zr 4d, Te 5s and Te 5p. A shell may have gaps between its marks, so its centre is a mean and needn't be a level. Weight in a distant band can pull a mark far out, and the centre too.", "The shares of the highest filled and the lowest empty state are means over any states that are degenerate with them. Those within 0.3 eV can differ, since a flatter band nearby can outweigh that state.", "The rest of the states lies in shells that aren't named, such as most elements' outer s, or in no orbital, as between the atoms. Most metals' empty p shells aren't projected on, so their neighbours' counts and shares take in part of that weight.", "The d shell of Sc is wide enough to take in part of the neighbours' states, so its weight in the filled states can be too high.", "These states are calculated without spin–orbit coupling, which would split Te 5p, and could mix or swap the make-up of the band edges.", "The remaining notes are on the crystal's structure and ground state.", "r²SCAN+rVV10 puts Cu's and Ag's filled d levels too high, so such a compound's gap is typically 0.6 to 1.1 eV too narrow, and can close.", "With spin–orbit coupling a gap in r²SCAN+rVV10 is usually too narrow, so it needn't be nearer the real one than the gap without."], "structure": {"cell": {"a": 8.294, "c": 21.056}, "sites": [["Ag", "9d", 0.5, 0, 0.5], ["Sc", "9e", 0.5, 0, 0], ["Zr", "3a", 0, 0, 0], ["Te", "6c", 0, 0, 0.2524], ["Te", "18h", 0.1662, 0.8338, 0.5863]], "relaxed_in": "r²SCAN+rVV10", "starting_structure": "a calculated one from the Alexandria database"}, "values": {"filled_shells": {"Ag 4d": {"electrons_per_atom": 9.9, "centre_eV": -4.19, "lower_mark_eV": -4.8, "upper_mark_eV": -2.6}, "Sc 3d": {"electrons_per_atom": 1.7, "centre_eV": -2.63, "lower_mark_eV": null, "upper_mark_eV": -1.1}, "Zr 4d": {"electrons_per_atom": 2.7, "centre_eV": null, "lower_mark_eV": null, "upper_mark_eV": -1.4}, "Te 5s": {"electrons_per_atom": 1.8, "centre_eV": -11.27, "lower_mark_eV": -11.8, "upper_mark_eV": -9.2}, "Te 5p": {"electrons_per_atom": 4.7, "centre_eV": -2.84, "lower_mark_eV": -4.8, "upper_mark_eV": -1.1}}, "shares_within_0.3_eV_of_the_valence_band_top_percent": {"Te 5p": 83, "Ag 4d": 7, "Sc 3d": 5, "Zr 4d": 3, "the rest": 2}, "shares_within_0.3_eV_of_the_conduction_band_bottom_percent": {"Zr 4d": 44, "Sc 3d": 34, "Te 5p": 8, "Ag 4d": 1, "Te 5s": 1, "the rest": 12}, "shares_of_the_highest_filled_state_percent": {"Te 5p": 90, "Ag 4d": 9, "the rest": 2}, "shares_of_the_lowest_empty_state_percent": {"Zr 4d": 40, "Sc 3d": 37, "Te 5p": 4, "Ag 4d": 1, "the rest": 17}}, "ground_state": {"method": "r²SCAN+rVV10", "program": "our DFT code", "energy_above_hull_meV_per_atom": 64, "magnetic_order": "none"}, "notes_on_the_results": {"notes": ["Part of Zr 4d lies far down, among the s bands, which pull its lower mark down to −7.8 eV, and can pull its centre too, which comes out at −3.02 eV, so neither is given as a value.", "Part of Sc 3d lies far down, among the s bands, which pull its lower mark down to −7.4 eV, so that isn't given as a value.", "The remaining notes are on the crystal's structure and ground state.", "Spin–orbit coupling takes the ground state's density of states at the Fermi level from 0.00 to 0.02 per eV per atom."]}, "run_times": {"this_property": ["Our DFT code, r²SCAN+rVV10 single point with density of states (15 atoms, 5×5×5 k-mesh, 8×8×8 k-mesh for the density of states): 21 s on 16 vCPUs (AMD EPYC)."]}}